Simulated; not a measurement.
{"formula": "LiLa2SbO6", "space_group": "P2_1/c", "property": "relaxed structure and formation energy", "method": {"name": "r²SCAN", "program": "dft", "known_error": "On oxides and halides in our tests, it missed measured formation enthalpies by 0.07 eV per atom and volumes by 1% on average. Its competing phases and elements may have used any of our builds. Put on one zero, their energies agreed within 0.13 meV per atom in nine of ten, but about one magnetic run in fifty ended in another state."}, "notes": ["A learned potential took the relaxation's first steps, and DFT finished it. No distortion of lower symmetry was looked for, except any that an order of spins or orbitals brings, so the crystal may be unstable against one.", "The values with spin–orbit coupling rest on a further run, with no atom moved. All the others leave it out.", "The hull is built from a list of measured and predicted phases of these elements, in the same method. Most of those were relaxed by a learned potential and then loosely by DFT, which in a few left the potential's cell as it was.", "A label such as O1 counts that element's sites, in the structure's order.", "The formation energy is relative to bcc Li, double hcp La, rhombohedral Sb and O₂ molecules.", "Our list of phases has no other structure of this formula, so none was compared.", "The gap in r²SCAN is typically 20 to 30% too narrow, by our tests."], "structure": {"cell": {"a": 5.625, "b": 5.734, "c": 9.744, "beta": 125.01}, "sites": [["Li", "2a", 0, 0, 0], ["La", "4e", 0.2383, 0.0452, 0.749], ["Sb", "2d", 0.5, 0, 0.5], ["O", "4e", 0.1725, 0.1969, 0.4549], ["O", "4e", 0.2566, 0.718, 0.4507], ["O", "4e", 0.349, 0.0264, 0.2598]], "relaxed_in": "r²SCAN", "before_relaxation": {"source": "a measured one from the Crystallography Open Database", "space_group": "P2_1/c", "cell": {"a": 5.623, "b": 5.72, "c": 9.736, "beta": 125.07}, "sites": [["Li", "2a", 0, 0, 0], ["La", "4e", 0.2364, 0.0442, 0.7465], ["Sb", "2d", 0.5, 0, 0.5], ["O", "4e", 0.1713, 0.1949, 0.458], ["O", "4e", 0.2549, 0.7179, 0.4544], ["O", "4e", 0.3474, 0.0219, 0.2606]]}}, "values": {"formation_energy_eV_per_atom": -2.866, "energy_above_hull_meV_per_atom": 0, "cohesive_energy_eV_per_atom": 5.77, "band_gap_eV": 4.93, "gap_is_direct": false, "least_direct_gap_eV": 5.19, "density_g_per_cm3": 6.48, "volume_Å3_per_atom": 12.87, "magnetic_order": "none", "formation_energy_with_spin_orbit_eV_per_atom": -2.862, "band_gap_with_spin_orbit_eV": 4.93, "least_direct_gap_with_spin_orbit_eV": 5.19, "dimensions_of_bonding": 3, "is_polar": false, "nearest_neighbours_Å": {"Sb–O": 1.98, "Li–O": 2.14, "La–O": 2.41}, "neighbours": {"Li": "6 O (2 at 2.14 and 4 at 2.16 Å) [LiO₆ octahedron]", "La": "8 O at 2.41 to 2.84 Å [2 more O at 3.28 to 3.33 Å]", "Sb": "6 O (2 at 1.98 and 4 at 1.99 Å) [SbO₆ octahedron]", "O1": "1 Sb at 1.98 Å, 1 Li at 2.16 Å and 3 La (1 at 2.44, 1 at 2.68 and 1 at 2.81 Å)", "O2": "1 Sb at 1.99 Å, 1 Li at 2.16 Å and 3 La (1 at 2.43, 1 at 2.68 and 1 at 2.84 Å)", "O3": "1 Sb at 1.99 Å, 1 Li at 2.14 Å and 2 La at 2.41 and 2.52 Å"}, "shortest_distances_of_other_pairs_Å": {"Li–La": 3.28, "La–Sb": 3.29, "La–La": 3.93, "Li–Sb": 3.99}, "lowest_mixture_of_other_formulas": [{"formula": "La3SbO7", "space_group": "Cmcm", "share_of_atoms": 0.733, "formation_energy_eV_per_atom": -3.158, "structure_is_from": "the Materials Project"}, {"formula": "Li3SbO4", "space_group": "P2/c", "share_of_atoms": 0.267, "formation_energy_eV_per_atom": -2.022, "structure_is_from": "the Materials Project"}], "energy_above_that_mixture_meV_per_atom": -11}, "measured": ["Measured at an unlisted temperature: a = 5.623 Å, b = 5.720 Å, c = 9.736 Å and β = 125.07° (López et al., Materials Research Bulletin, 1992; COD 1006046). The relaxed volume is 0.4% larger. In the measured cell, the relaxed fractional coordinates put every atom within 0.05 Å of its measured place.", "Measured: volume 12.81 Å³/atom (diffraction)."], "notes_on_the_results": {"notes": ["Through its 6 O, Li shares faces with 2 La, edges with 4 La, and corners with 2 La and 6 Sb. Through its 8 O, La shares faces with 1 Li and 1 Sb, edges with 2 Li, 4 La and 2 Sb, and corners with 1 Li, 6 La and 1 Sb. Through its 6 O, Sb shares faces with 2 La, edges with 4 La, and corners with 6 Li and 2 La.", "The relaxed crystal is itself among the listed phases, one from the Materials Project, and the Materials Project or the COD lists a sample in its space group.", "No moments survive from a start with parallel spins.", "The band gap is indirect, from the zone-boundary point k = (0.5, 0, 0) to Γ. The least direct gap lies at a point near k = (0.06, 0, −0.11). Here k is in the reciprocal axes of the conventional cell."]}, "run_times": {"relaxation_and_ground_state": ["r²SCAN single point, 3 runs (20 atoms): from 10 s (24 k-points) to 14 s (150 k-points) on 4 vCPUs (AMD EPYC), summing to 37 s.", "r²SCAN relaxation (20 atoms, 36 k-points, 6 steps): 17 s on 4 vCPUs (Intel Xeon 6975P-C).", "r²SCAN single point with band energies (20 atoms, 36 k-points, bands at 97 k-points): 11 s on 16 vCPUs (AMD EPYC).", "r²SCAN single point with band energies, 2 runs (20 atoms, 36 k-points): 12 s (bands at 10 k-points) and 14 s (bands at 20 k-points) on 4 vCPUs (AMD EPYC).", "r²SCAN+SOC single point with band energies (20 atoms, 24 k-points, bands at 13 k-points): 16 s on 16 vCPUs (AMD EPYC).", "Together these used 13 vCPU-minutes."]}}